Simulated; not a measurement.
{"formula": "CaAg4ZnIn2", "space_group": "R-3m", "property": "Bader charges", "method": {"name": "r²SCAN, with Bader's analysis of the density", "program": "our DFT code", "known_error": "In our tests on over 100 crystals, our DFT code's and VASP's mean charges of an element differed by 0.01 e in the median, and by about 0.3 e at most, in perchlorates, where our DFT code's match a calculation with all the electrons."}, "notes": ["Sites are numbered by element in the order of the structure's list, and are given only where an element's atoms differ by 0.05 e or more.", "A Bader charge is not an oxidation state: in a salt it's usually smaller, and in an alloy it also counts how the atoms share the space.", "Our own script averages the atoms' charges, and gives any maximum of the density on a bond between two like atoms of a non-metal or metalloid to those atoms.", "Electrons between the atoms, as in an electride, count as an atom's unless the density has a maximum there."], "structure": {"cell": {"a": 4.695, "c": 25.726}, "sites": [["Ca", "3a", 0, 0, 0], ["Ag", "6c", 0, 0, 0.1355], ["Ag", "6c", 0, 0, 0.3983], ["Zn", "3b", 0, 0, 0.5], ["In", "6c", 0, 0, 0.2505]], "relaxed_in": "r²SCAN", "starting_structure": "a calculated one from the Alexandria database"}, "values": {"mean_charges_e": {"Ca": 1.4, "Ag": -0.48, "Zn": 0.28, "In": 0.11}, "charges_of_unlike_sites_e": {"Ag1": -0.27, "Ag2": -0.68}, "mean_basin_volumes_Å3": {"Ca": 14.5, "Ag": 22.3, "Zn": 14.4, "In": 22.8}}, "ground_state": {"method": "r²SCAN", "program": "our DFT code", "energy_above_hull_meV_per_atom": 94, "magnetic_order": "none"}, "run_times": {"this_property": ["Our DFT code, r²SCAN single point with Bader charges (8 atoms, 578 k-points): 27 s on 4 vCPUs (Intel Xeon)."]}}